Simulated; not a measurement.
{"formula": "Na2PbUS4", "space_group": "P2/m", "property": "magnetic ground state among collinear orders", "method": {"name": "r²SCAN", "program": "dft", "known_error": "On compounds of Ce, Yb and the actinides in our tests, it told rightly whether a magnet has a net moment or is an antiferromagnet in 29 of 41, and gave moments to 30 of 43 that have no magnetic order. Its competing phases and elements may have used any of our builds. Put on one zero, their energies agreed within 0.13 meV per atom in nine of ten, but about one magnetic run in fifty ended in another state."}, "notes": ["The moments are spins alone, and a site's is that within a sphere whose radius is about 0.4 of its atom's shortest bond.", "A label such as S1 counts that element's sites, in the structure's order.", "The values with spin–orbit coupling rest on a further run, with no atom moved and the spins started along c. All the others leave it out. A small change in an actinide's spin doesn't show that the coupling matters little.", "A partly filled 5f shell has several states in r²SCAN, and a calculation can end in one that is up to 0.1 eV per atom above the lowest, with another gap and another ranking of the magnetic orders.", "The moments on uranium are the spins alone, without the orbital moment, which opposes the spin and is usually as large or larger. The real moments on uranium, and their order, may be quite different, or they may vanish.", "r²SCAN puts the filled 5f levels of uranium too high and the empty ones too low, so the real gap may be much wider than r²SCAN's."], "caution": "Some of these results are doubtful; see the notes after them.", "values": {"magnetic_order": "antiferromagnetic", "kind_of_order_is_decided_in_this_method": false, "net_moment_μB_per_formula_unit": 0.0, "site_moments_μB": {"U": [1.92, -1.92], "S1": [0.05, -0.05], "S2": [0.03, -0.03]}, "with_spin_orbit": {"sizes_of_spin_moments_μB": {"U": 1.81}}, "without_it_on_the_same_k_points": {"sizes_of_spin_moments_μB": {"U": 1.92}}, "list_of_orders": [{"order": "the ground state's order (spins opposed in none of the U–U pairs at 4.11 Å, none at 6.98 Å and all at 7.21 Å)", "energy_meV_per_magnetic_atom": -0.4}, {"order": "spins opposed in none of the U–U pairs at 4.11 Å, half at 6.98 Å and all at 7.21 Å", "energy_meV_per_magnetic_atom": -0.3}, {"order": "spins opposed in none of the U–U pairs at 4.11 Å, none at 6.98 Å and half at 7.21 Å", "energy_meV_per_magnetic_atom": -0.2}, {"order": "spins opposed in none of the U–U pairs at 4.11 Å, all at 6.98 Å and all at 7.21 Å", "energy_meV_per_magnetic_atom": -0.1}, {"order": "parallel spins", "energy_meV_per_magnetic_atom": 0}, {"order": "spins opposed in all of the U–U pairs at 4.11 Å, all at 6.98 Å and none at 7.21 Å", "energy_meV_per_magnetic_atom": 12.6}]}, "structure": {"cell": {"a": 6.98, "b": 4.112, "c": 7.214, "beta": 109.6}, "sites": [["Na", "1a", 0, 0, 0], ["Na", "1f", 0, 0.5, 0.5], ["Pb", "1e", 0.5, 0.5, 0], ["U", "1g", 0.5, 0, 0.5], ["S", "2m", 0.2658, 0, 0.7262], ["S", "2n", 0.269, 0.5, 0.2729]], "relaxed_in": "r²SCAN", "starting_structure": "a calculated one from the Alexandria database"}, "ground_state": {"method": "r²SCAN", "program": "dft", "energy_above_hull_meV_per_atom": 20}, "notes_on_the_results": {"notes": ["By their coarse meshes of k-points, the list's energies can be several meV off.", "The magnetic order is undecided, since the lowest states are too close to rank with confidence. One of them has a net moment of 2.0 μB per formula unit, and the values are for another. Spins are parallel out to 6.98 Å, and opposed in all of the U–U pairs at 7.21 Å and in none at 8.10 Å. The spins form alternating (001) layers, 6.8 Å apart.", "This is the lowest state found from 13 collinear starts. The list's distances and energies, per U, are from rougher runs with fewer k-points, on the structure relaxed from parallel spins. With the full k-points, and relaxed only where that promised a gain, this state lies 0.4 meV per U below parallel spins. Relaxing this order promised next to no gain, so its structure is the one to which the parallel start relaxed. In the rougher runs, an opposed order at −0.1 meV per U has a gap in r²SCAN that is 0.09 eV wider than parallel spins'. The list leaves out further states, from +0.1 up."]}}